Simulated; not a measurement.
{"formula": "Zr2Pd4GaAl", "space_group": "P-3m1", "property": "electric field gradients and quadrupole couplings", "method": {"name": "r²SCAN", "program": "our DFT code", "known_error": "In our tests on 74 crystals, 83 quadrupole couplings of various elements lay typically 10% from the measured ones, and within 25% four times in five, though small ones can be far off."}, "notes": ["The gradients are for atoms at rest. Vzz is the tensor's principal value of largest size. A coupling is the size of eQVzz/h, for the isotope's tabulated quadrupole moment Q (Stone, IAEA, INDC(NDS)-0833, 2021). A site's number counts its element's sites in the structure's order."], "caution": "Some of these results are doubtful; see the notes after them.", "structure": {"cell": {"a": 4.288, "c": 8.571}, "sites": [["Zr", "2d", "1/3", "2/3", 0.2491], ["Pd", "2d", "1/3", "2/3", 0.5847], ["Pd", "2d", "1/3", "2/3", 0.913], ["Ga", "1a", 0, 0, 0], ["Al", "1b", 0, 0, 0.5]], "relaxed_in": "r²SCAN", "starting_structure": "a calculated one from the Open Quantum Materials Database"}, "values": {"sites": {"Zr": {"Vzz_1e21_V_per_m2": -6.92, "asymmetry": 0.0, "isotope": "91Zr", "quadrupole_coupling_size_MHz": 29.4, "highest_NQR_line_MHz": 8.83}, "Pd1": {"Vzz_1e21_V_per_m2": -3.76, "asymmetry": 0.0, "isotope": "105Pd", "quadrupole_coupling_size_MHz": 60.0, "highest_NQR_line_MHz": 18.0}, "Pd2": {"Vzz_1e21_V_per_m2": -4.23, "asymmetry": 0.0, "isotope": "105Pd", "quadrupole_coupling_size_MHz": 67.6, "highest_NQR_line_MHz": 20.3}, "Ga": {"Vzz_1e21_V_per_m2": 11.0, "asymmetry": 0.0, "isotope": "69Ga", "quadrupole_coupling_size_MHz": 45.4, "highest_NQR_line_MHz": 22.7}, "Al": {"Vzz_1e21_V_per_m2": 3.89, "asymmetry": 0.0, "Vzz_axis": "along c", "isotope": "27Al", "quadrupole_coupling_size_MHz": 13.8, "highest_NQR_line_MHz": 4.14}}}, "ground_state": {"method": "r²SCAN", "program": "our DFT code", "energy_above_hull_meV_per_atom": 32, "magnetic_order": "none"}, "notes_on_the_results": {"notes": ["By Löwdin's projections, Al's p orbital along the axis of Vzz holds 0.69 electrons, and the two across it 0.89 each on average. These counts move charge from anions to cations, so they compare only between sites with like neighbours, and to about 0.03 electron. In our tests such counts followed large changes of a gradient, but not always those of about 10%.", "The gradient at Pd1 and Pd2 is what is left of large parts that cancel. In our repeats of gradients over 0.3 × 10²¹ V/m² that passed our other checks, our DFT code's and VASP's sizes differed by over a quarter at 3 of 36 sites of Pd and 12 of 55 of Pt.", "At Zr, Pd1, Pd2 and Ga, a coarser mesh of k-points may change the gradient by up to a quarter, or by 0.04 × 10²¹ V/m² where it is small."]}, "run_times": {"this_property": ["Our DFT code, r²SCAN single point with electric field gradients, 2 runs (8 atoms): 10 s (1,800 k-points) and 25 s (3,630 k-points) on 16 vCPUs (AMD EPYC).", "Our DFT code, r²SCAN single point (8 atoms, 882 k-points): 24 s on 4 vCPUs (AMD EPYC).", "Together these used 11 vCPU-minutes."]}}